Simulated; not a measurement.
{"formula": "C3H6N7NaO2", "space_group": "C2/c", "property": "surface energy and band edges", "of": {"face": "(1 1 -2)", "termination": "half a plane of Na2H6, with CH2NO2 at 0.48 Å beneath it as cut"}, "method": {"name": "r²SCAN+rVV10 on a slab, with HSE06 for the band edges that are marked so", "program": "dft", "known_error": "In our tests on ten faces, ionisation energies were on average 0.4 eV off in HSE06 and 0.8 in r²SCAN, and up to 1.1 and 1.7 too low (MgO), and seven faces' affinities 0.3 and 0.4 eV off on average, and up to 0.9 and 1.2; the surface energy is untested."}, "notes": ["The band edges are the crystal's own, and leave out the face's states in the gap.", "Layers, chains or molecules can stay where the learned potential left them, with forces under the limit, so the outer atoms' moves are unsure.", "The cut leaves half of one plane on each side, and a face that ends in a whole plane can have very different values.", "The cut breaks 2.9 Na–O (2.33 to 2.36 Å) and 1.4 Na–N (2.61 Å) bonds per nm², besides 2.9 H···N (1.82 to 1.86 Å) hydrogen bonds, for the two new faces together.", "The slab is bare and stoichiometric. A learned potential (PET-OMat) chose its cut and starting positions, from which r²SCAN+rVV10 relaxed it, with its middle held. A reconstruction may have been missed.", "The remaining notes are on the crystal's structure and ground state.", "The gap in r²SCAN+rVV10 is typically 20 to 30% too narrow, by our tests."], "caution": "Some of these results are doubtful; see the notes after them.", "structure": {"cell": {"a": 12.855, "b": 10.727, "c": 12.511, "beta": 119.43}, "sites": [["Na", "4a", 0, 0, 0], ["Na", "4e", 0, 0.0069, 0.25], ["C", "8f", 0.0028, 0.4866, 0.8769], ["C", "8f", 0.1714, 0.3464, 0.7103], ["C", "8f", 0.2117, 0.4558, 0.2291], ["O", "8f", 0.0827, 0.1407, 0.4215], ["O", "8f", 0.0818, 0.1356, 0.9116], ["N", "8f", 0.0509, 0.4002, 0.4018], ["N", "8f", 0.0837, 0.3962, 0.9149], ["N", "8f", 0.1191, 0.4617, 0.6832], ["N", "8f", 0.1687, 0.4226, 0.4585], ["N", "8f", 0.1877, 0.4572, 0.966], ["N", "8f", 0.1868, 0.0164, 0.2194], ["N", "8f", 0.2129, 0.1429, 0.2315], ["H", "8f", 0.0542, 0.2269, 0.4045], ["H", "8f", 0.0831, 0.227, 0.9147], ["H", "8f", 0.1205, 0.2609, 0.6853], ["H", "8f", 0.1663, 0.1102, 0.9583], ["H", "8f", 0.1696, 0.1457, 0.4609], ["H", "8f", 0.1976, 0.356, 0.2215]], "relaxed_in": "r²SCAN+rVV10", "starting_structure": "a measured one from the Crystallography Open Database", "slab": {"atoms": 228, "thickness_A": 16.2, "surface_cell": {"a": 8.37, "b": 16.7, "gamma": 95.9}}}, "values": {"surface_energy_J_per_m2": 0.28, "ionisation_energy_eV": 6.56, "electron_affinity_eV": 1.99, "ionisation_energy_hse06_eV": 7.02, "electron_affinity_hse06_eV": 1.5, "gap_at_face_eV": 4.45, "filled_surface_states_above_valence_top_eV": 0.11, "tensile_surface_stress_averaged_over_directions_N_per_m": 0.3, "outer_atoms_move_out_from_slab_middle_A": {"H": {"least": 0.04, "greatest": 1.65}, "Na": -0.9}}, "ground_state": {"method": "r²SCAN+rVV10", "program": "dft", "energy_above_hull_meV_per_atom": 222, "magnetic_order": "none"}, "notes_on_the_results": {"notes": ["Relaxing moves H atoms by up to 4.1 Å, so the values are of a face that has rearranged, and may no longer end as it was cut.", "Another cut of this face gives 0.27 J/m², as the mean of its two sides."]}, "run_times": {"this_property": ["The learned potential PET-OMat, first guess at the structure, which DFT may not use (76 atoms): 35 s on 4 vCPUs (Intel Xeon).", "The learned potential PET-OMat, screening and relaxations of candidate slabs, 9 runs: from 7 s (at most 128 atoms) to 17 min (at most 200 atoms, 7 faces) on 16 vCPUs, summing to 60 min.", "r²SCAN+rVV10 single point, 29 runs: from 14 s (76 atoms, 30 k-points) to 9.9 min (228 atoms, 35 k-points, cell with vacuum) on 16 vCPUs, summing to 57 min.", "r²SCAN+rVV10 relaxation in a fixed cell, 7 runs (cell with vacuum): from 81 s (152 atoms, 2 k-points, 14 steps) to 6.1 min (152 atoms, 4 k-points, 43 steps) on 16 vCPUs (AMD EPYC), summing to 18 min.", "r²SCAN+rVV10 single point with band energies, 5 runs: from 5 s (76 atoms, 9 k-points, bands at 1 k-point) to 4.0 min (228 atoms, 6 k-points, bands at 17 k-points, cell with vacuum) on 16 vCPUs, summing to 10 min.", "HSE06 single point with band energies (76 atoms, 9 k-points, bands at 1 k-point): 23 s on 16 vCPUs (AMD EPYC).", "HSE06 single point, 3 runs (152 atoms, 2 k-points, cell with vacuum): 94 s to 2.0 min each on 16 vCPUs (AMD EPYC), summing to 5.2 min.", "Together these used 40 vCPU-hours.", "These runs were for 9 cuts of its faces together."]}}